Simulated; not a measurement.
{"step": "PF* → F* + P*", "face": "Mo(110)", "about": "Part of a network of reactions for the thermal atomic layer deposition of Mo on itself. The slab was cut from the crystal at rev-vdW-DF2's lattice (a = 3.149 Å), and is 6.7 Å thick, with its lowest 50% of atoms held. In rev-vdW-DF2's tests of this slab with Cl, CO and an adatom, a finer k-mesh than the energies' moved an energy of adsorption by up to 0.03 eV (1.5%), a wider cell (where the site was the same) by 0.02 eV (0.8%), and more held layers by 0.02 eV (0.9%), where the percentages are of those energies' mean size. ", "method": "Plane-wave PAW DFT in our DFT code. rev-vdW-DF2 made the structures and vibrations, from starts that learned potentials proposed, and r²SCAN+rVV10, optB88-vdW and RPBE are single points on those structures. optB88-vdW is close kin to rev-vdW-DF2, so their agreement shows little, and RPBE has no dispersion, so it binds large fragments too weakly. A star marks what is adsorbed. Each fragment is alone in its cell on a clean face, where a film that grows is crowded and rough. Energies are electronic, with no zero-point energy unless they say so. The slab is Mo64, with its lowest 32 atoms held, in a cell of 1.12 nm² by 22.5 Å, with a dipole correction. Its k-mesh is 2×2 shifted for structures and 3×3 for energies, which are extrapolated from a Gaussian smearing of 0.2 eV. Each energy had a search for lower electronic states. rev-vdW-DF2's also tested for a magnet, and the other methods have spin only where it found one. Wavenumbers are with the slab held still, so by the reduced mass the stretch of a bond to one of its atoms is too low, by up to about half where that atom is much the lighter. Reactants and products are each at their lowest found, and apart, from runs that aren't among those timed here. Atoms count as bonded within 1.22 times the sum of their covalent radii plus 0.1 Å, and hollows of different stacking aren't told apart.", "search": "The learned potential PET-MAD began 18 scans and 40 guesses with the bonds half made, and refined the lowest, which it also tried at 24 other places. Another learned potential climbed from 32 copies of the lowest tops. DFT tried 2 of the lowest paths, and a lower one may exist. Moves between sites and conformers are taken to be faster than the step. One calculator jumped between all these structures, which is the likely cause of any warning on its trajectory's energy.", "known_errors": ["Against 15 barriers of small molecules on Ru, Rh, Ir and NiAl, derived from measurements (three are those of functionals that match molecular beams, one of them RPBE), the mean absolute error was 0.41 eV (46% of the mean size) in rev-vdW-DF2, 0.50 (55%) in r²SCAN+rVV10, 0.35 (39%) in optB88-vdW and 0.16 (18%) in RPBE. On average rev-vdW-DF2 put the 7 from the gas 0.56 eV (77%) too low, the 5 splittings on the surface 0.29 eV (31%) too low and the 3 recombinations 0.28 eV (22%) too high. In rev-vdW-DF2, 29 differences between them of over 0.2 eV (0.87 on average) were 58% off, and 86% had the right sign. So rev-vdW-DF2 missed our pass mark (0.2 eV and 25%, with differences under 50% off and 85% right in sign). RPBE met it. Trends between faces are barely tested. No measured case had a halogen, a precursor or a large ligand, or was on Mo or a silicide.", "A random 162 steps were searched again on PET-MAD alone, about three times as hard and from another seed. In rev-vdW-DF2 its top was over 0.1 eV lower (about 14% of a typical barrier) in 24, and that much higher in 11. Only 10 of the lower ones were converged saddles that lead to the products, and those were at most 0.5 eV lower.", "As a test of the program alone, VASP made r²SCAN+rVV10 single points on the same structures for 1099 steps of smaller fragments without spin. Its barriers differed from our DFT code's by a mean 0.004 eV (0.6% of their mean size), and by at most 0.03."], "outcome": "The top is a saddle that was converged on DFT's forces, with a negative curvature along its mode. DFT relaxations from its two sides gave the structures before and after it. Those could stop at 0.05 eV/Å, so either may be a shelf and no true minimum.", "top_above_the_reactants_eV": {"rev-vdW-DF2": 0.51, "r²SCAN+rVV10": 0.6, "optB88-vdW": 0.48, "RPBE": 0.58, "range": "0.12 eV, 22% of their mean size (0.12 eV without RPBE)"}, "reaction_energy_eV": {"rev-vdW-DF2": -1.05, "r²SCAN+rVV10": -1.19, "optB88-vdW": -1.12, "RPBE": -0.86, "range": "0.33 eV, 31% of their mean size (0.14 eV without RPBE)", "signs": "agree"}, "rates": {"about": "By transition-state theory, at kT/h over the highest in free energy of the top and the two sides, with no tunnelling, diffusion or count of equivalent paths. Where two fragments meet, a constant is per site, and is to be multiplied by both coverages. The adsorbate's atoms vibrate harmonically on a rigid slab, with imaginary modes and those under 50 cm⁻¹ raised to that, which understates the entropy of what is loosely bound.", "°C": [200, 300, 400], "forward": {"rev-vdW-DF2_zero_point_change_to_the_top_eV": -0.02, "rev-vdW-DF2_prefactor_over_the_top_at_300_°C_per_s": "2.9e+12", "log10_rate_constant_per_s": {"rev-vdW-DF2": [7.2, 8.1, 8.8], "r²SCAN+rVV10": [6.3, 7.4, 8.2], "optB88-vdW": [7.5, 8.4, 9.0], "RPBE": [6.5, 7.6, 8.3], "range": [1.2, 1.0, 0.8], "range_without_RPBE": [1.2, 1.0, 0.8]}}, "backward": {"rev-vdW-DF2_zero_point_change_to_the_top_eV": -0.01, "rev-vdW-DF2_prefactor_over_the_top_at_300_°C_per_s": "4.1e+12", "log10_rate_constant_per_s": {"rev-vdW-DF2": [-4.0, -1.1, 0.9], "r²SCAN+rVV10": [-6.4, -3.0, -0.7], "optB88-vdW": [-4.5, -1.5, 0.6], "RPBE": [-2.6, 0.1, 1.9], "range": [3.8, 3.1, 2.6], "range_without_RPBE": [2.4, 1.9, 1.6]}}}, "in_rev-vdW-DF2": {"apart": {"PF*": "P to 4 Mo", "F*": "F to 3 Mo", "P*": "P to 4 Mo"}, "along_the_path": {"before": {"eV_against_the_top_on_the_structures_mesh": -0.53, "parting_F1–P2_Å": 1.62, "bonded": "P to 4 Mo"}, "top": {"eV_against_the_top_on_the_structures_mesh": 0.0, "parting_F1–P2_Å": 1.75, "bonded": "P to 4 Mo"}, "after": {"eV_against_the_top_on_the_structures_mesh": -1.53, "parting_F1–P2_Å": 3.84, "bonded": "F to 3 Mo; P to 4 Mo"}}, "at_the_top": {"bonds_to_the_slab_Å": {"P2–Mo(s)": [2.38, 2.38, 2.61, 3.05]}, "own_bonds_Å": {"F1–P2": 1.75}, "bader_charge_e": -0.8, "bader_charges_e": {"F1": -0.77, "P2": -0.03}, "work_function_eV": {"clean": 4.84, "with_it": 5.08}, "d_band_centre_of_the_bonded_atoms_when_clean_eV": -0.21, "largest_move_of_a_slab_atom_Å": 0.07, "wavenumbers_cm-1": "122i 122 142 278 297 486", "structure_Å": "F1 0.00 0.00 2.59; P2 1.26 -0.89 1.75; Mo(s) 3.32 -2.35 0.04; Mo(s) 2.45 0.27 0.04; Mo(s) 0.57 -2.40 0.04; Mo(s) -0.37 0.26 0.05"}}, "run_times": ["a search for a fragment's poses with the learned potential PET-MAD (66 atoms): 106 s on 16 vCPUs (AMD EPYC).", "a search for a step's saddles with the learned potential PET-MAD (66 atoms): 642 s on 16 vCPUs (AMD EPYC).", "rev-vdW-DF2 search for a saddle and its ends in our DFT code, with the learned potential PET-MAD choosing the steps (66 atoms): 644 s on 16 vCPUs (AMD EPYC).", "rev-vdW-DF2 relaxation of a slab in our DFT code (64 atoms): 29 s on 16 vCPUs (AMD EPYC).", "rev-vdW-DF2 single point on a slab in our DFT code, with a search for lower electronic states, 3 runs (64 to 66 atoms): 19 to 261 s each on 16 vCPUs (AMD EPYC).", "r²SCAN+rVV10 single point on a slab in our DFT code, with a search for lower electronic states, 2 runs (64 to 66 atoms): 123 to 186 s each on 16 vCPUs (AMD EPYC).", "optB88-vdW single point on a slab in our DFT code, with a search for lower electronic states, 2 runs (64 to 66 atoms): 37 to 60 s each on 16 vCPUs (AMD EPYC).", "RPBE single point on a slab in our DFT code, with a search for lower electronic states, 2 runs (64 to 66 atoms): 32 to 39 s each on 16 vCPUs (AMD EPYC).", "searches for saddles and their ends with a learned potential, and not DFT (66 atoms): 16 s on one shared H100.", "rev-vdW-DF2 force constants of an adsorbate by finite differences in our DFT code (66 atoms): 161 s on 16 vCPUs (AMD EPYC)."]}